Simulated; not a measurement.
{"formula": "HgCl", "space_group": "I4/mmm", "property": "the optical frequencies, with the atoms that move in each", "method": {"name": "lattice dynamics at Γ, starting from the crystal as relaxed in r²SCAN+D3", "program": "our DFT code", "run_in": "r²SCAN+D3", "as_run": ["Our DFT code calculated the vibrations at Γ by perturbation theory in r²SCAN+D3, for the relaxed crystal."], "in_general": "The harmonic frequencies at the zone centre of the primitive cell are calculated in the ground state's own method and magnetic order, for a metal or an insulator. They leave out the longitudinal shift, anharmonicity and the rest of the zone, so they can't show that a crystal is stable. Against 15 or more crystals' measurements, r²SCAN's and HSE06's highest frequency was typically 2 or 3% off, more if soft. Our DFT code gives the force constants, or VASP the forces on displaced atoms, from which our own scripts take them. The scripts impose the crystal's symmetry and the acoustic sum rule, and find the modes."}, "notes": ["Our DFT code calculated the vibrations at Γ by perturbation theory in r²SCAN+D3, for the relaxed crystal."], "structure": {"cell": {"a": 4.447, "c": 11.009}, "sites": [["Hg", "4e", 0, 0, 0.1162], ["Cl", "4e", 0, 0, 0.3386]], "relaxed_in": "r²SCAN+D3", "starting_structure": "a measured one from the Crystallography Open Database"}, "values": {"lowest_optical_vibration_at_Γ_in_cm⁻¹": 41, "highest_vibration_at_Γ_without_the_longitudinal_shift_in_cm⁻¹": 268}, "notes_on_the_results": {"notes": ["Optical vibrations at Γ in cm⁻¹, each with the element that has the largest share of its kinetic energy: 41 (×2, 99% Hg), 74 (×2, 85% Cl), 139 (×2, 99% Cl), 161 (71% Hg), 227 (85% Cl), 268 (71% Cl). In a polar crystal these are the transverse frequencies.", "Each element's frequency in cm⁻¹, if one of its atoms moved in every primitive cell, all in step, with the other atoms held, as a root mean square over sites and directions: Hg 93 and Cl 158. The root mean square of all the frequencies at Γ, with the three acoustic ones as zero, is 130 cm⁻¹."]}, "run_times": {"this_calculation": ["Our DFT code, r²SCAN+D3 DFPT Γ-point phonons with their ground state (4 atoms, 75 k-points): 57 s on 4 vCPUs (Intel Xeon)."]}}